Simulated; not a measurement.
{"formula": "Ca3PCl3", "space_group": "Pm-3m", "property": "electric field gradients and quadrupole couplings", "method": {"name": "r²SCAN+rVV10", "program": "dft", "known_error": "In our tests on 74 crystals, 83 quadrupole couplings of various elements lay typically 10% from the measured ones, and within 25% four times in five, though small ones can be far off."}, "notes": ["The gradients are for atoms at rest. Vzz is the tensor's principal value of largest size. A coupling is the size of eQVzz/h, for the isotope's tabulated quadrupole moment Q (Stone, IAEA, INDC(NDS)-0833, 2021).", "The remaining notes are on the crystal's structure and ground state.", "The gap in r²SCAN+rVV10 is typically 20 to 30% too narrow, by our tests."], "caution": "The crystal's structure or ground state is in some doubt; see the notes after the results.", "structure": {"cell": {"a": 5.655}, "sites": [["Ca", "3c", 0, 0.5, 0.5], ["P", "1b", 0.5, 0.5, 0.5], ["Cl", "3d", 0.5, 0, 0]], "relaxed_in": "r²SCAN+rVV10", "starting_structure": "a measured one from the Crystallography Open Database"}, "values": {"sites": {"Ca": {"Vzz_1e21_V_per_m2": -5.06, "asymmetry": 0.0, "isotope": "43Ca", "quadrupole_coupling_size_MHz": 5.0, "highest_NQR_line_MHz": 1.07}, "P": {"Vzz_1e21_V_per_m2": 0.0}, "Cl": {"Vzz_1e21_V_per_m2": -4.82, "asymmetry": 0.0, "Vzz_axis": "along ⟨100⟩", "isotope": "35Cl", "quadrupole_coupling_size_MHz": 9.52, "highest_NQR_line_MHz": 4.76}}}, "ground_state": {"method": "r²SCAN+rVV10", "program": "dft", "energy_above_hull_meV_per_atom": 0, "magnetic_order": "none"}, "notes_on_the_results": {"notes": ["Among the atoms of Cl, Vzz lies along 3 different directions.", "By Löwdin's projections, Cl's p orbital along the axis of Vzz holds 1.90 electrons, and the two across it 1.82 each on average. These counts move charge from anions to cations, so they compare only between sites with like neighbours, and to about 0.03 electron. In our tests an imbalance of under 0.2 electron followed the gradient poorly.", "The remaining notes are on the crystal's structure and ground state.", "Learned potentials relaxed some other structures of this formula and put them higher, and DFT didn't calculate them, so one may still be lower."]}, "run_times": {"this_property": ["r²SCAN+rVV10 single point with electric field gradients (7 atoms, 256 k-points): 6 s on 4 vCPUs (AMD EPYC).", "r²SCAN+rVV10 single point (7 atoms, 256 k-points): 6 s on 4 vCPUs (AMD EPYC).", "Together these used 48 vCPU-seconds."]}}